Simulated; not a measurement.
{"formula": "La3AlSe6", "space_group": "Cmc2_1", "property": "dielectric response", "method": {"name": "r²SCAN perturbation theory for the field, and r²SCAN+rVV10 finite displacements for the vibrations, at 0 K", "program": "dft", "known_error": "In our tests against measurements, in r²SCAN, electronic permittivities of main-group and closed-shell compounds were typically 4% too high (65 crystals), and static ones under 20 were 4% off (85, mostly measured at room temperature)."}, "notes": ["The indices and the reflectance, at normal incidence, hold well below the gap and above the vibrations, and the polarisability is by Clausius and Mossotti's relation. A single permittivity is a mean over directions, and the single index and the reflectance follow from the mean electronic permittivity. The principal indices are listed lowest first, and the birefringence is their spread.", "Tensors have x along a and y in the plane of a and b, and a Born tensor is that of the atom at its site's listed position, with a row for each direction of the field. An element's sites are numbered in the structure's order.", "The listed frequencies are harmonic, at Γ and transverse, with each degenerate set given once. Stability away from Γ wasn't calculated.", "The static permittivity is for a cell that keeps its shape, so it leaves out any part from a piezoelectric strain.", "The remaining notes are on the crystal's structure and ground state.", "The gap in r²SCAN+rVV10 is typically 20 to 30% too narrow, by our tests."], "values": {"static_permittivity": 13.0, "electronic_permittivity": 6.31, "ionic_permittivity": 6.69, "refractive_index": 2.51, "principal_refractive_indices": [2.479, 2.526, 2.532], "birefringence": 0.053, "reflectance_below_the_gap": 0.185, "electronic_polarisability_Å3_per_formula_unit": 44.5, "static_permittivity_tensor": [[13.6, 0, 0], [0, 12.4, 0], [0, 0, 13.0]], "electronic_permittivity_tensor": [[6.38, 0, 0], [0, 6.15, 0], [0, 0, 6.41]], "born_charges_e": [{"site": "La1", "mean": 3.87, "tensor": [[3.91, 0, 0], [0, 3.86, -0.4], [0, -0.2, 3.84]]}, {"site": "La2", "mean": 4.06, "tensor": [[4.34, 0.41, 0.23], [0.21, 3.86, -0.03], [0.07, -0.03, 3.96]]}, {"site": "Al", "mean": 2.51, "tensor": [[2.15, 0, 0], [0, 2.23, -0.21], [0, 0.04, 3.13]]}, {"site": "Se1", "mean": -2.39, "tensor": [[-2.04, 0, 0], [0, -2.05, 0.02], [0, 0.1, -3.07]]}, {"site": "Se2", "mean": -2.33, "tensor": [[-2.37, 0, 0], [0, -2.49, 0.34], [0, 0.41, -2.12]]}, {"site": "Se3", "mean": -2.61, "tensor": [[-2.9, -0.07, -0.47], [0, -2.11, -0.14], [-0.27, -0.1, -2.83]]}, {"site": "Se4", "mean": -2.27, "tensor": [[-2.27, 0.35, 0.1], [0.44, -2.53, -0.28], [0.28, -0.26, -2.03]]}], "infrared_active_frequencies_cm-1": [54, 57, 64, 69, 69, 82, 85, 86, 88, 90, 95, 105, 108, 109, 109, 110, 120, 126, 135, 135, 135, 136, 136, 142, 143, 146, 149, 149, 152, 155, 156, 162, 167, 173, 181, 196, 197, 203, 205, 319, 331, 340, 362, 372], "permittivity_that_each_adds": [0.0, 0.02, 0.03, 0.0, 0.03, 0.0, 0.12, 0.07, 0.4, 0.24, 0.13, 0.0, 0.19, 0.0, 0.22, 0.01, 0.0, 0.06, 0.71, 0.1, 0.0, 0.49, 0.0, 0.46, 0.96, 0.0, 0.14, 0.08, 0.04, 0.33, 0.06, 0.54, 0.31, 0.08, 0.2, 0.04, 0.0, 0.14, 0.0, 0.15, 0.0, 0.13, 0.19, 0.0], "other_optical_frequencies_cm-1": [55, 65, 78, 84, 104, 110, 116, 131, 137, 143, 158, 193, 351], "highest_polar_longitudinal_frequency_cm-1": 381}, "structure": {"cell": {"a": 11.627, "b": 14.387, "c": 6.975}, "sites": [["La", "4a", 0, 0.1023, 0], ["La", "8b", 0.1838, 0.3998, 0.0842], ["Al", "4a", 0, 0.3016, 0.6285], ["Se", "4a", 0, 0.2821, 0.2888], ["Se", "4a", 0, 0.4577, 0.7604], ["Se", "8b", 0.1613, 0.0272, 0.2925], ["Se", "8b", 0.163, 0.2379, 0.79]], "relaxed_in": "r²SCAN+rVV10", "starting_structure": "a calculated one from the Alexandria database"}, "ground_state": {"method": "r²SCAN+rVV10", "program": "dft", "energy_above_hull_meV_per_atom": 24, "magnetic_order": "none"}, "notes_on_the_results": {"notes": ["Of the 6.69 that the ions add to the mean permittivity, 0.96 comes from the vibration at 143 cm⁻¹ (kinetic energy 68% Se and 31% La), 0.71 from that at 135 cm⁻¹ (77% Se and 23% La) and 0.54 from that at 162 cm⁻¹ (65% Se and 34% La). The lowest vibration that adds 0.1 or more is at 85 cm⁻¹ (61% Se and 31% La), and adds 0.12. The polar vibrations' mean frequency, weighted by what each adds and taken over inverse squares, is 132 cm⁻¹. That leaves out those under 85 cm⁻¹, which together add only 0.08.", "The lowest optical vibration's kinetic energy is 51% La and 49% Se, and the highest one's 86% Al and 13% Se."]}, "run_times": {"this_property": ["r²SCAN+rVV10 finite-difference Γ-point phonons with their ground state (20 atoms, 32 k-points): 9.8 min on 16 vCPUs (Intel Xeon).", "r²SCAN DFPT permittivity and Born charges with their ground state (20 atoms, 32 k-points, further k-points of its own for the field's response): 35 s on 16 vCPUs (Intel Xeon).", "Together these used 2.8 vCPU-hours."]}}